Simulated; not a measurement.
{"formula": "MnRuRhSn", "space_group": "F-43m", "property": "magnetocrystalline anisotropy and orbital moments", "method": {"name": "r²SCAN with spin–orbit coupling, in the projected form, by second variation, summed by tetrahedra", "program": "dft", "known_error": "On 20 ferromagnetic metals in our tests, given their measured structures and orders, it had the measured easy direction for 16 and the anisotropy constant within a factor of two for 10, but another order can reverse its sign. r²SCAN has no unique form for spins that can tilt. On 60 random magnets with small cells, in the DFT code but with smearing, older PAW data and coarser k-meshes, the spin–orbit part in its multicollinear form, which we trust less, differed from the projected form's by a median of 21%, and had the other sign for 6. In the projected form, second variation came within 10% of self-consistent runs for 56 of the 58 of those that had both."}, "notes": ["In the calculated order, spins are opposed in half of the Mn–Mn pairs at 4.41 Å and in all at 6.23 Å. The real crystal's pattern can be another.", "The anisotropy is for 0 K, and includes the dipolar energy. We haven't tested the orbital moments against measurements.", "The remaining notes are on the crystal's structure and ground state.", "r²SCAN can give a metal moments that are too large, or that the real one lacks, and can choose the wrong order."], "caution": "The crystal's structure or ground state is in some doubt; see the notes after the results.", "structure": {"cell": {"a": 6.235}, "sites": [["Mn", "4a", 0, 0, 0], ["Ru", "4c", 0.25, 0.25, 0.25], ["Rh", "4d", 0.75, 0.75, 0.75], ["Sn", "4b", 0.5, 0.5, 0.5]], "relaxed_in": "r²SCAN", "starting_structure": "a calculated one from the Alexandria database"}, "values": {"anisotropy_constant_MJ_per_m3": 0.12, "anisotropy_energy_meV_per_magnetic_atom": 0.047, "easy_axis": "[1 −1 1]", "direction_is_clear_of_the_k_point_error": true, "orbital_moments_μB": {"spins along [1 −1 1]": {"Mn": 0.023, "Ru": -0.019, "Rh": 0.002}, "spins along [110]": {"Mn": 0.024, "Ru": -0.005, "Rh": 0.009}}}, "ground_state": {"method": "r²SCAN", "program": "dft", "energy_above_hull_meV_per_atom": 11, "magnetic_order": "antiferromagnetic"}, "notes_on_the_results": {"notes": ["Spin–orbit coupling is added to the collinear state by second variation. In r²SCAN the spin moments within atomic spheres are Mn ±3.95, Ru ±0.07, Rh ±0.18 μB.", "The easy axis is [1 −1 1]. Spins at right angles to it, along [110], cost 0.047 meV per magnetic atom more, so K = 0.125 MJ/m³, to within about 0.029 from the k-points and how they are summed. The order has less symmetry than the crystal, and this is for the domain whose spins are reversed by the shortest step along [101] and kept by that along [011].", "In meV per magnetic atom, the energy along [110] less that along [1 −1 1] is made of +0.148 from spin–orbit coupling in second variation with smearing, −0.007 from removing the smearing and −0.094 from the dipolar fields between the atoms (without a sample's shape). Half the change in each element's spin–orbit energy is Mn −0.001, Ru +0.207, Rh −0.047, Sn −0.009. That splits what two elements cause together equally between them, and would add up to the first part if second order were exact.", "Orbital moments are means over a site's atoms, projected on orthogonalised (Löwdin) atomic orbitals, in second variation, and positive where parallel to the atom's spin.", "The dipolar part is summed over the spin density of the run without spin–orbit coupling. It leaves out each atom's field on itself, taking an atom to be all the points that lie nearest to it.", "In its projected form, r²SCAN sees the spin density only along the direction that is being tested, so a tilt of the spins away from that direction has no exchange field.", "The finest k-mesh has 3,136 points. The directions' energies are summed on it by tetrahedra, which have no smearing but converge more slowly with the k-mesh. The density, the spin and orbital moments and the elements' shares have a Gaussian smearing of 0.1 eV. The PAW data and the cutoff, of 528 eV, are the defaults of the DFT code.", "The remaining notes are on the crystal's structure and ground state.", "In its magnetic order, a distortion shifts atoms by up to 0.01 Å, which is averaged out in the structure that is given."]}, "run_times": {"this_property": ["r²SCAN single point (8 atoms, 392 k-points, spin-polarised): 25 s on 4 vCPUs (Intel Xeon).", "NumPy and SciPy, dipolar sum over the spin density: 3 s on 4 vCPUs (Intel Xeon).", "r²SCAN single point with force-theorem magnetic anisotropy, continued from the converged state, 2 runs (8 atoms, 392 k-points, spin-polarised): 51 s and 3.6 min (3,136-point k-mesh for the non-self-consistent bands) on 4 vCPUs (Intel Xeon).", "Together these used 20 vCPU-minutes."]}}